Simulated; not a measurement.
{"formula": "MgNH", "space_group": "P6/m", "property": "Bader charges", "method": {"name": "r²SCAN, with Bader's analysis of the density", "program": "our DFT code", "known_error": "In our tests on over 100 crystals, our DFT code's and VASP's mean charges of an element differed by 0.01 e in the median, and by about 0.3 e at most, in perchlorates, where our DFT code's match a calculation with all the electrons."}, "notes": ["A Bader charge is not an oxidation state: in a salt it's usually smaller, and in an alloy it also counts how the atoms share the space.", "Our own script averages the atoms' charges, and gives any maximum of the density on a bond between two like atoms of a non-metal or metalloid to those atoms.", "The remaining notes are on the crystal's structure and ground state.", "A real form can lie above another if it is made at high pressure or temperature. DFT can also misrank two forms, as r²SCAN puts rutile above anatase, and hcp Co above bcc.", "The gap in r²SCAN is typically 20 to 30% too narrow, by our tests."], "caution": "The crystal's structure or ground state is in some doubt; see the notes after the results.", "structure": {"cell": {"a": 11.551, "c": 3.683}, "sites": [["Mg", "6j", 0.0709, 0.4269, 0], ["Mg", "6k", 0.1342, 0.7181, 0.5], ["N", "6j", 0.1376, 0.632, 0], ["N", "6k", 0.0756, 0.3459, 0.5], ["H", "6j", 0.2377, 0.6649, 0], ["H", "6k", 0.0571, 0.2493, 0.5]], "relaxed_in": "r²SCAN", "starting_structure": "a measured one from the Crystallography Open Database"}, "values": {"mean_charges_e": {"Mg": 1.7, "N": -1.98, "H": 0.29}, "mean_basin_volumes_Å3": {"Mg": 5.5, "N": 22.1, "H": 4.9}}, "ground_state": {"method": "r²SCAN", "program": "our DFT code", "energy_above_hull_meV_per_atom": 6, "magnetic_order": "none"}, "notes_on_the_results": {"notes": ["The basins leave out 8% of the cell, where the density is under 0.001 electrons per bohr³.", "The remaining notes are on the crystal's structure and ground state.", "The crystal lies 6 meV per atom above another structure of this formula, one from our own calculations in space group Pnma."]}, "run_times": {"this_property": ["Our DFT code, r²SCAN single point with Bader charges (36 atoms, 160 k-points): 12 s on 16 vCPUs (AMD EPYC)."]}}